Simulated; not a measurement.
{"formula": "Ag3NbSe2S2", "space_group": "Cmm2", "property": "point defect", "of": {"defect": "N on Se's site"}, "method": {"name": "HSE06 supercell at one k-point, with the atoms held where r²SCAN+rVV10 left them after a search in PBEsol, and corrected for its size", "program": "VASP 6.6.1, with our DFT code for the band gap and the permittivities, and pydefect 0.10.1 for the correction"}, "notes": ["Charges from +1 to −1 were calculated, in a supercell of 48 atoms whose images lie 10.7 Å apart. There, at one mean-value k-point, away from Γ, VASP relaxed nine defect structures with PBEsol, and then, with r²SCAN+rVV10, the best at each charge that the defect held. A relaxation stops, often at its first step in the second functional, once it is predicted to gain under 4 meV more in the first or 8 meV in the second, and that gain is counted. One that runs out of steps may have up to 50 meV left. The size correction (after Kumagai and Oba) uses a static permittivity of 5.5 to 5.7 by axis.", "Only the nearest neighbours are listed, so longer bonds may be left out.", "The remaining notes are on the crystal's structure and ground state.", "r²SCAN+rVV10 puts Cu's and Ag's filled d levels too high, so such a compound's gap is typically 0.6 to 1.1 eV too narrow, and can close."], "caution": "Some of these results are doubtful; see the notes after them.", "structure": {"cell": {"a": 8.347, "b": 8.773, "c": 6.051}, "sites": [["Ag", "2a", 0, 0, 0], ["Ag", "4c", 0.25, 0.25, 0.4981], ["Nb", "2a", 0, 0, 0.4995], ["Se", "4d", 0.2452, 0, 0.7348], ["S", "4e", 0, 0.2163, 0.2748]], "relaxed_in": "r²SCAN+rVV10", "starting_structure": "a calculated one from the Open Quantum Materials Database"}, "values": {"host_band_gap_eV": 2.28, "stable_charges": [0, -1], "transition_levels": [{"charges": "0/-1", "above_valence_band_eV": null, "below_conduction_band_eV": null}]}, "ground_state": {"method": "r²SCAN+rVV10", "program": "our DFT code", "energy_above_hull_meV_per_atom": 60, "magnetic_order": "none"}, "notes_on_the_results": {"notes": ["VASP then ran HSE06 on three of the defect's structures and on the perfect cell, with the atoms held. Those are the states that were stable in r²SCAN or might become so, and the hybrid hasn't tested any other charge. The valence-band top is the perfect cell's highest level, moved by r²SCAN's step from its k-point to the true top, and the gap of 2.3 eV is HSE06's by our DFT code.", "A carrier that is widely spread in r²SCAN isn't shown to be localised in the hybrid. In so small a cell its exchange with itself and the size correction then make its level too deep, so that isn't settled. In our tests such acceptors came out 0.15 to 0.35 eV deeper than measured.", "As the Fermi level rises through the gap, the defect's charge goes from 0 to −1. (0/−1) isn't settled, and came out 0.54 eV above the valence-band top and 1.74 eV below the conduction-band bottom. No positive state was found to be stable in the gap (though the crossing (+1/0) lies only 0.12 eV inside the valence band).", "Counting from the valence-band top, the study from r²SCAN+rVV10's energies, in the same gap, has (0/−1) at 0.34 eV. Not all of that study's levels are settled.", "At a charge of −1, it has 1 Nb at 1.86 Å and 3 Ag at 2.29 Å, where Se had 1 Nb at 2.49 Å and 3 Ag at 2.61 Å, and lies 0.7 Å off the site. At a charge of 0, with one unpaired electron and 42% of the atoms' spin on one Se, one N and one Ag, it has 1 Nb at 1.87 Å and 3 Ag at 2.25 to 2.28 Å, where Se had 1 Nb at 2.49 Å and 3 Ag at 2.61 Å, and lies 0.7 Å off the site.", "At a charge of −1, HSE06 leaves a force of 0.9 eV/Å, net of any in the perfect cell, on an atom, so that state might gain up to some tenths of an eV by relaxing."], "on_the_method": {"known_error": "Only two deep acceptors' levels were checked, which were 0.06 and 0.13 eV deeper than measured."}}, "run_times": {"this_property": ["Our DFT code, r²SCAN single point, 2 runs (8 atoms): 8 s (48 k-points) and 15 s (180 k-points) on 4 vCPUs (AMD EPYC).", "Our DFT code, r²SCAN single point with band energies, 3 runs (8 atoms, 48 k-points): from 15 s (bands at 7 k-points) to 20 s (bands at 70 k-points) on 4 vCPUs (AMD EPYC), summing to 52 s.", "Our DFT code, HSE06 single point with band energies (8 atoms, 54 k-points, bands at 4 k-points): 70 s on 16 vCPUs (AMD EPYC).", "Our DFT code, r²SCAN single point with band energies (8 atoms, 108 k-points, bands at 4 k-points): 11 s on 4 vCPUs (AMD EPYC).", "Our DFT code, r²SCAN DFPT Γ-point phonons, permittivity and Born charges with their ground state (8 atoms, 105 k-points, further k-points of its own for the field's response): 35 s on 16 vCPUs (AMD EPYC).", "pydefect, finite-size charge corrections, 15 runs: 2 s each on 4 vCPUs, summing to 30 s.", "Its runs, timed or not, include those on the perfect crystal, and the semilocal search for the defect's structures."]}}